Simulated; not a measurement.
{"formula": "CaZn2", "space_group": "Imma", "property": "relaxed structure and ground state", "method": {"name": "PBE0", "program": "dft", "in_general": "The crystal is relaxed with density functional theory in a plane-wave PAW code, using PBE0, a hybrid functional with a quarter of exact exchange, with spin. DFT starts from a learned potential's guess (PET-MAD or PET-OMat) where that lies near the starting structure, and from the starting structure too where the guess goes far. A few collinear magnetic orders are tried wherever a moment survives, and the relaxation keeps the starting symmetry unless such an order lowers it. All this is at 0 K, for perfectly ordered crystals, without zero-point energy, spin–orbit coupling, a Hubbard U or long-range dispersion forces. Here r²SCAN relaxes each crystal first and searches its magnetic orders. PBE0 then relaxes it again on a coarser k-mesh, and its energy is corrected to the usual mesh by the change that r²SCAN shows between the two. In HSE06, where we tested it, that leaves an error of about 2 meV per atom in an insulator, and up to 20 in a metal. Where both functionals give a crystal no moments and a gap of over 0.15 eV, and r²SCAN shows that the coarser mesh displaces its structure, that is corrected in the same way."}, "notes": ["PBE0 began from r²SCAN's result, and ran on a coarser k-mesh. Its energy is corrected to the usual mesh by the change that r²SCAN shows between the two, which in a metal leaves it uncertain by 5 to 20 meV per atom."], "structure": {"cell": {"a": 4.624, "b": 7.395, "c": 7.579}, "sites": [["Ca", "4e", 0, 0.25, 0.051], ["Zn", "8h", 0, 0.0622, 0.6639]], "relaxed_in": "PBE0", "starting_structure": "a calculated one from the Materials Project", "before_relaxation": {"space_group": "Imma", "cell": {"a": 4.549, "b": 7.343, "c": 7.431}, "sites": [["Ca", "4e", 0, 0.25, 0.0527], ["Zn", "8h", 0, 0.0642, 0.6635]]}}, "values": {"volume_Å3_per_atom": 21.59, "density_g_per_cm3": 4.38, "formation_energy_eV_per_atom": -0.257, "band_gap_eV": 0.0, "magnetic_order": "none"}, "notes_on_the_results": {"notes": ["Relaxed CaZn₂: space group Imma, 6 atoms in the primitive cell, 21.59 Å³ per atom, 4.38 g/cm³", "Neighbours: Ca has 12 Zn at 3.15 to 3.38 Å and 4 Ca (2 at 3.78 and 2 at 3.80 Å). Zn has 4 Zn (3 at 2.65 and 1 at 2.78 Å) and 6 Ca at 3.15 to 3.38 Å.", "Formation energy: −0.257 eV per atom, from fcc Ca (space group Fm-3m) and hcp Zn (space group P6_3/mmc).", "Magnetism: no moments. No lower state with moments came from a search in r²SCAN.", "r²SCAN had relaxed the crystal to 20.61 Å³ per atom.", "Band gap (PBE0): none, so it is a metal."]}, "run_times": {"this_calculation": ["r²SCAN single point, 12 runs: from 5 s (6 atoms, 144 k-points) to 21 s (6 atoms, 256 k-points, spin-polarised, light settings) on 4 vCPUs, summing to 2.5 min.", "r²SCAN single point (12 atoms, 128 k-points, spin-polarised, light settings): 8 s on 16 vCPUs (AMD EPYC).", "r²SCAN relaxation (6 atoms, 320 k-points, 5 steps): 9 s on 4 vCPUs (Intel Xeon 6975P-C).", "PBE0 relaxation (6 atoms, 144 k-points, 4 steps): 6.0 min on 16 vCPUs (Intel Xeon).", "Together these used 1.8 vCPU-hours."]}}